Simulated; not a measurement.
{"formula": "PbAsO2Cl", "space_group": "P2_12_12_1", "property": "band gap", "method": {"name": "HSE06, without phonons or spin–orbit coupling, but for the values that name the coupling", "program": "dft", "known_error": "In our tests on ten halides of Tl or Pb, HSE06 without spin–orbit coupling missed the measured gap by 0.3 eV on average, either way."}, "notes": ["The change that spin–orbit coupling makes to the gap is from HSE06 made self-consistent with it.", "HSE06's band edges weren't searched for again with the coupling, so its gap with that may really be narrower.", "In our tests on five halides of Tl or Pb, HSE06's gap with the coupling was 0.4 to 1.0 eV narrower than the measured one."], "caution": "The crystal's structure or ground state is in some doubt; see the notes after the results.", "values": {"band_gap_eV": 4.48, "gap_type": "direct", "valence_top_at": "Γ", "conduction_bottom_at": "Γ", "least_direct_gap_eV": 4.48, "band_gap_with_spin_orbit_eV": 3.93, "least_direct_gap_with_spin_orbit_eV": 3.93}, "structure": {"cell": {"a": 7.007, "b": 9.985, "c": 11.449}, "sites": [["Pb", "4a", 0.0751, 0.0021, 0.4914], ["Pb", "4a", 0.1611, 0.3364, 0.7147], ["As", "4a", 0.0813, 0.6191, 0.4659], ["As", "4a", 0.1982, 0.3074, 0.1995], ["O", "4a", 0.0337, 0.7458, 0.3533], ["O", "4a", 0.1605, 0.4738, 0.1581], ["O", "4a", 0.1657, 0.745, 0.5709], ["O", "4a", 0.2016, 0.4268, 0.9051], ["Cl", "4a", 0.0663, 0.7652, 0.0314], ["Cl", "4a", 0.1551, 0.0203, 0.7587]], "relaxed_in": "r²SCAN", "starting_structure": "a measured one from the Crystallography Open Database"}, "ground_state": {"method": "r²SCAN", "program": "dft", "energy_above_hull_meV_per_atom": 0, "band_gap_eV": 3.84, "band_gap_with_spin_orbit_eV": 3.33, "magnetic_order": "none"}, "notes_on_the_results": {"notes": ["The remaining notes are on the crystal's structure and ground state.", "The ground state's band edges weren't searched for again with spin–orbit coupling, so its gap with that may be too wide."]}, "run_times": {"this_property": ["HSE06 single point with band energies (40 atoms, 8 k-points, bands at 4 k-points): 35 s on 32 vCPUs (AMD EPYC).", "HSE06 single point (40 atoms, 8 k-points): 25 s on 32 vCPUs (AMD EPYC).", "HSE06+SOC single point (40 atoms, 8 k-points): 2.5 min on 32 vCPUs (AMD EPYC).", "Together these used 1.9 vCPU-hours."]}}